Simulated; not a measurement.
{"formula": "CsSrTaSe4", "space_group": "P2_1/m", "property": "Bader charges", "method": {"name": "r²SCAN+rVV10, with Bader's analysis of the density", "program": "our DFT code", "known_error": "In our tests on over 100 crystals, our DFT code's and VASP's mean charges of an element differed by 0.01 e in the median, and by about 0.3 e at most, in perchlorates, where our DFT code's match a calculation with all the electrons."}, "notes": ["A Bader charge is not an oxidation state: in a salt it's usually smaller, and in an alloy it also counts how the atoms share the space.", "Our own script averages the atoms' charges, and gives any maximum of the density on a bond between two like atoms of a non-metal or metalloid to those atoms.", "The values leave out spin–orbit coupling.", "The remaining notes are on the crystal's structure and ground state.", "The gap in r²SCAN+rVV10 is typically 20 to 30% too narrow, by our tests."], "values": {"mean_charges_e": {"Cs": 0.82, "Sr": 1.54, "Ta": 1.8, "Se": -1.04}, "mean_basin_volumes_Å3": {"Cs": 39.5, "Sr": 20.1, "Ta": 15.7, "Se": 40.5}}, "structure": {"cell": {"a": 7.086, "b": 7.236, "c": 9.817, "beta": 108.77}, "sites": [["Cs", "2e", 0.2227, 0.25, 0.4322], ["Sr", "2e", 0.2713, 0.25, 0.9551], ["Ta", "2e", 0.7038, 0.25, 0.8197], ["Se", "2e", 0.9022, 0.25, 0.067], ["Se", "2e", 0.9055, 0.25, 0.6657], ["Se", "4f", 0.4827, 0.5096, 0.7757]], "relaxed_in": "r²SCAN+rVV10", "starting_structure": "a calculated one from the Alexandria database"}, "ground_state": {"method": "r²SCAN+rVV10", "program": "our DFT code", "energy_above_hull_meV_per_atom": 13, "magnetic_order": "none"}, "run_times": {"this_property": ["Our DFT code, r²SCAN+rVV10 single point with Bader charges (14 atoms, 90 k-points): 31 s on 16 vCPUs (Intel Xeon)."]}}